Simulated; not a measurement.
{"formula": "HfCo2Zn", "space_group": "Fm-3m", "property": "plasma frequency and Fermi velocity", "method": {"name": "r²SCAN", "program": "The DFT code and BoltzTraP2 26.3.1", "known_error": "In our tests on 28 metals, its plasma frequencies missed the measured ones by 13% in the median and were mostly too high, most of all in the magnets Fe and FeSn, at 1.7 and 2.6 times the measured."}, "notes": ["BoltzTraP2 interpolated the bands from 189 irreducible k-points. The sums over the Fermi surface are at 300 K, without spin–orbit coupling, averaged over magnetic domains. The plasma frequency is Drude's, unscreened. All electrons are taken to have one mean free path λ, which isn't calculated. Correlations that make electrons heavier are left out.", "These are the figures of the magnetic order that is given, and can change much with that order.", "The remaining notes are on the crystal's structure and ground state.", "r²SCAN can give a metal moments that are too large, or that the real one lacks, and can choose the wrong order."], "caution": "The crystal's structure or ground state is in some doubt; see the notes after the results.", "values": {"plasma_frequency_eV": 3.36, "rms_fermi_velocity_1e5_m_per_s": 3.68, "resistivity_times_mean_free_path_1e-16_ohm_m2": 17.9}, "structure": {"cell": {"a": 6.009}, "sites": [["Hf", "4a", 0, 0, 0], ["Co", "8c", 0.25, 0.25, 0.25], ["Zn", "4b", 0.5, 0.5, 0.5]], "relaxed_in": "r²SCAN", "starting_structure": "a calculated one from the Open Quantum Materials Database"}, "ground_state": {"method": "r²SCAN", "program": "dft", "energy_above_hull_meV_per_atom": 0, "magnetic_order": "antiferromagnetic"}, "notes_on_the_results": {"notes": ["On their own k-mesh, these sums have 0.43 states per eV and atom at the Fermi level.", "The remaining notes are on the crystal's structure and ground state.", "In its magnetic order, a distortion strains the crystal by up to 2.1%, which is averaged out in the structure that is given."]}, "run_times": {"this_property": ["r²SCAN single point with band energies, 3 runs (8 atoms, 768 k-points, spin-polarised): from 16 s (bands at 75 k-points) to 28 s (bands at 320 k-points) on 16 vCPUs (AMD EPYC), summing to 65 s.", "BoltzTraP2, band interpolation and Boltzmann transport, 2 runs (8 atoms, 12 bands): 8 s (75 irreducible k-points) and 9 s (189 irreducible k-points) on 4 vCPUs (AMD EPYC).", "Together these used 18 vCPU-minutes."]}}